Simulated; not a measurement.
{"formula": "Ti3TaIn2", "space_group": "P4/mmm", "property": "magnetic moments under pressure", "method": {"name": "r²SCAN, from cells of slightly less and more volume with the shape and atoms relaxed, at 0 K", "program": "dft", "known_error": "In our tests of r²SCAN on three strongly magnetic metals, the net moment's fall with pressure was within 12% of the measured one in two of them, but three times too small in YFe₂, and in 29 crystals whose d ln m/d ln V was 1 or more, another meta-GGA found no magnetic order in half, and typically differed by a factor of two in the rest."}, "notes": ["The values leave out spin–orbit coupling."], "caution": "The crystal's structure or ground state is in some doubt; see the notes after the results.", "structure": {"cell": {"a": 3.312, "c": 10.168}, "sites": [["Ti", "1a", 0, 0, 0], ["Ti", "2g", 0, 0, 0.3512], ["Ta", "1d", 0.5, 0.5, 0.5], ["In", "2h", 0.5, 0.5, 0.1777]], "relaxed_in": "r²SCAN", "starting_structure": "a calculated one from the Alexandria database"}, "values": {"log_moment_slope_with_log_volume": 8.62, "hydrostatic_bulk_modulus_GPa": 110}, "ground_state": {"method": "r²SCAN", "program": "dft", "energy_above_hull_meV_per_atom": 14, "magnetic_order": "antiferromagnetic"}, "notes_on_the_results": {"notes": ["With 2% less and more volume (steps of 0.02 in ln V), and the shape and atoms relaxed, in the same magnetic order, the pressure changes by +2.30 and −2.08 GPa, which is a bulk modulus of 110 GPa. Each 1% of volume changes a by 0.26% and c by 0.47%.", "The integral of the spin density's size, which is 0.32 μB per atom, changes by −17.77% when squeezed and by +16.71% when stretched, so d ln m/d ln V is 8.62.", "The remaining notes are on the crystal's structure and ground state.", "Only some starts reach its moments, and DFT often gives such a metal moments that the real one lacks, so this one's may not be real."]}, "run_times": {"this_property": ["r²SCAN relaxation in a fixed cell, 5 runs (12 atoms, 512 k-points, spin-polarised): from 29 s (2 steps) to 44 s (4 steps) on 16 vCPUs (AMD EPYC), summing to 3.1 min."]}}